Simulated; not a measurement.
{"material": "amorphous Si₆₆C₂₉O₅ at 2.501 g/cm³", "family": "covalent amorphous films", "design": {"base": "Si", "second": "O", "second_percent": 5, "third": "C", "third_percent": 29, "fourth": null, "fourth_percent": 0, "packing": 101}, "nominal_atomic_percent": {"C": 29.0, "O": 5.0, "Si": 66.0}, "method": "One cell of this glass, which learned potentials quenched from the melt and DFT then relaxed. One cell's values scatter about the glass's. Springs hindered gas molecules from forming while it was hot, and O from bonding to C or H. The density is an input. So fast a quench leaves far more dangling bonds than a real film has, and the composition may really crystallise or unmix. VASP then calculated the cells in r²SCAN+rVV10 at one k-point, without spin. A cell counts as relaxed if no force is over 0.15 eV/Å. A learned potential proposes how the ions follow a strain or a field, and directions in which it slides are pinned. That can leave one cell's modulus a fifth too high. The moduli are Voigt's averages, an upper bound. Neighbours are counted within 0.4 Å of the sum of their covalent radii but not across four-membered rings, and their means are over the atoms other than hydrogen. The mean bond length averages each kind of bond's median, and leaves out bonds to hydrogen. The formation energy is from the elements' crystals and molecules, whose runs had their own cutoff and k-meshes, with no correction. The electrons' responses are plain r²SCAN's. The spectrum is of independent electrons on a finer mesh, with the empty bands raised by HSE06's shift. The index is at 633 nm, from ε∞ in a finite field, with that spectrum's dispersion. A defect's absorption can pull a cell's index below √ε∞.", "check_against_measurements": {"summary": "Against measurements on deposited films, at their measured densities, this method's mean error, and its root-mean-square error in a change, were: Young's modulus 15% high and 31% (9 cases, and 4 with no value); index 31% high and 76% (10 cases, and 7 with no value); dielectric constant κ 4% low and 23% (13 cases, and 1 with no value). Over amorphous materials of all sorts, they were 1% high and 2% for 50 bond lengths, and 1% high and 13% for 53 coordination numbers. The index did no better than predicting no change. No formation energy or thermal conductivity was compared.", "properties": {"Young's modulus": {"bar": "missed, with an error in a change of 31%, against a bar of 22% and 143% for predicting no change", "least_change_taken_as_resolved": "37%"}, "dielectric constant κ": {"bar": "missed, with an error in a change of 23%, against a bar of 15% and 40% for predicting no change", "least_change_taken_as_resolved": "27%"}, "mean bond length": {"bar": "missed, with an error in a change of 2.7% among films, against a bar of 2% and 22% for predicting no change", "least_change_taken_as_resolved": "4%"}, "mean coordination number": {"bar": "missed, with an error in a change of 13% (15% among films), against a bar of 10% and 69% for predicting no change", "least_change_taken_as_resolved": "17%"}}, "failed": {"refractive index": "an error in a change of 76%, against a bar of 3.5% and 18% for predicting no change"}}, "atoms_in_the_cell": {"C": 29, "O": 5, "Si": 66}, "density_g_per_cm3": 2.501, "youngs_modulus_gpa": 166.57, "mean_coordination": 3.8, "mean_bond_length_angstrom": 2.065, "formation_energy_ev_per_atom": 0.048, "pressure_gpa": -5.514, "bulk_modulus_gpa": 88.512, "shear_modulus_gpa": 70.203, "hse06_gap_between_levels_at_gamma_ev": 0.58, "failures": ["It gave no response to a field. Its ε∞ was very uneven or far too large, as a level in the gap can make it, and is left out."], "structure_from_the_learned_potential": {"cubic_cell_side_angstrom": 11.485, "positions_angstrom": {"C": [[3.324, 7.449, 6.44], [6.153, 0.885, 10.996], [6.109, 6.411, 7.29], [7.539, 4.643, 3.052], [4.687, 5.964, 4.349], [2.685, 1.508, 3.917], [0.607, 5.703, 7.04], [1.323, 2.521, 6.537], [11.038, 1.279, 8.998], [11.163, 4.419, 9.929], [7.352, 6.24, 10.085], [5.991, 3.598, 9.281], [1.626, 0.632, 1.084], [9.095, 6.382, 1.024], [3.498, 4.904, 1.671], [8.113, 8.518, 8.224], [10.074, 1.123, 5.941], [6.399, 10.208, 1.884], [7.418, 1.521, 1.904], [6.106, 3.959, 0.498], [3.589, 3.198, 10.472], [11.037, 2.479, 3.889], [3.176, 10.378, 3.112], [1.967, 4.432, 4.534], [7.253, 8.778, 11.289], [4.324, 6.042, 10.114], [5.926, 6.853, 1.39], [0.364, 10.893, 3.686], [3.696, 4.476, 7.208]], "O": [[4.431, 1.042, 1.641], [10.342, 3.515, 7.418], [9.449, 5.89, 8.097], [10.02, 7.498, 10.089], [7.231, 7.239, 3.87]], "Si": [[5.921, 0.441, 1.309], [10.799, 4.916, 8.173], [8.503, 4.707, 4.803], [3.024, 0.607, 2.34], [8.016, 0.858, 0.113], [1.541, 7.548, 3.261], [9.587, 9.405, 7.308], [5.943, 11.364, 9.376], [4.872, 5.489, 0.602], [9.905, 8.199, 5.351], [6.69, 8.189, 6.916], [2.655, 7.007, 9.962], [3.553, 7.512, 4.522], [6.604, 3.207, 2.222], [7.604, 0.964, 8.156], [6.727, 10.365, 3.725], [2.511, 4.001, 0.443], [9.479, 3.737, 10.776], [1.898, 4.385, 6.467], [2.26, 11.387, 10.896], [0.52, 9.427, 7.801], [10.567, 0.645, 4.115], [3.573, 4.653, 3.504], [8.179, 0.856, 3.537], [4.542, 2.854, 6.458], [2.339, 9.19, 1.87], [9.342, 2.536, 4.875], [9.299, 1.636, 9.739], [7.163, 4.967, 6.689], [7.246, 4.422, 10.422], [9.031, 4.759, 1.749], [3.366, 9.123, 11.247], [10.272, 9.248, 1.444], [10.518, 7.161, 0.192], [0.431, 2.631, 10.038], [5.814, 6.849, 9.22], [7.686, 8.51, 4.789], [4.516, 9.708, 4.257], [5.666, 8.741, 0.874], [1.779, 7.239, 7.61], [10.722, 5.997, 5.41], [4.449, 2.573, 4.07], [11.252, 9.077, 3.696], [2.765, 1.504, 7.294], [8.781, 7.0, 9.131], [4.527, 5.97, 6.357], [0.88, 2.387, 0.829], [2.62, 1.871, 9.618], [6.56, 2.973, 7.661], [7.532, 6.995, 0.315], [2.406, 10.701, 6.779], [4.261, 9.143, 6.601], [1.346, 2.637, 4.607], [0.555, 10.726, 1.771], [5.392, 2.661, 10.795], [11.11, 2.044, 7.219], [6.794, 9.104, 9.521], [4.26, 4.404, 9.148], [8.783, 11.41, 6.513], [8.063, 10.07, 0.856], [0.664, 5.412, 3.629], [0.855, 5.598, 10.994], [11.065, 3.64, 2.419], [0.487, 11.146, 9.372], [2.081, 11.187, 4.443], [6.275, 6.165, 3.152]]}}, "structure_relaxed_by_dft": {"cubic_cell_side_angstrom": 11.485, "positions_angstrom": {"C": [[3.334, 7.443, 6.454], [6.14, 0.89, 10.988], [6.163, 6.395, 7.32], [7.535, 4.697, 3.135], [4.706, 5.954, 4.37], [2.687, 1.512, 3.918], [0.533, 5.714, 7.006], [1.333, 2.518, 6.522], [11.05, 1.237, 8.963], [11.135, 4.402, 9.856], [7.33, 6.222, 10.132], [5.992, 3.599, 9.312], [1.628, 0.634, 1.075], [9.095, 6.409, 1.029], [3.464, 4.946, 1.68], [8.119, 8.501, 8.232], [10.074, 1.081, 5.904], [6.432, 10.23, 1.915], [7.428, 1.561, 1.866], [6.103, 3.979, 0.53], [3.575, 3.205, 10.502], [11.033, 2.474, 3.869], [3.189, 10.376, 3.109], [1.961, 4.436, 4.52], [7.245, 8.8, 11.289], [4.316, 6.048, 10.122], [5.909, 6.876, 1.411], [0.363, 10.879, 3.679], [3.694, 4.471, 7.225]], "O": [[4.452, 1.058, 1.668], [10.3, 3.461, 7.346], [9.122, 5.69, 7.981], [10.041, 7.297, 9.968], [7.2, 7.324, 3.84]], "Si": [[5.933, 0.452, 1.299], [10.739, 4.859, 8.102], [8.554, 4.712, 4.87], [3.033, 0.616, 2.341], [8.004, 0.88, 0.076], [1.588, 7.538, 3.233], [9.61, 9.359, 7.32], [5.733, 11.345, 9.361], [4.854, 5.506, 0.621], [9.909, 8.217, 5.301], [6.7, 8.19, 6.925], [2.637, 6.992, 9.959], [3.578, 7.502, 4.527], [6.621, 3.234, 2.235], [7.469, 0.92, 8.173], [6.745, 10.424, 3.77], [2.481, 4.002, 0.464], [9.469, 3.648, 10.686], [1.89, 4.383, 6.452], [2.292, 11.386, 10.891], [0.52, 9.404, 7.8], [10.551, 0.631, 4.054], [3.586, 4.636, 3.507], [8.189, 0.908, 3.482], [4.573, 2.848, 6.477], [2.345, 9.188, 1.854], [9.346, 2.522, 4.861], [9.269, 1.569, 9.661], [7.529, 5.092, 6.963], [7.23, 4.406, 10.474], [9.034, 4.875, 1.903], [3.396, 9.134, 11.246], [10.3, 9.23, 1.378], [10.523, 7.108, 0.117], [0.43, 2.608, 10.006], [5.796, 6.87, 9.249], [7.689, 8.537, 4.801], [4.534, 9.723, 4.279], [5.667, 8.77, 0.9], [1.774, 7.239, 7.61], [10.745, 6.021, 5.344], [4.467, 2.559, 4.106], [11.29, 9.066, 3.659], [2.78, 1.501, 7.304], [8.682, 6.962, 9.123], [4.556, 5.958, 6.38], [0.863, 2.388, 0.809], [2.633, 1.882, 9.614], [6.614, 3.022, 7.684], [7.506, 7.023, 0.337], [2.37, 10.692, 6.753], [4.237, 9.163, 6.617], [1.342, 2.646, 4.59], [0.567, 10.726, 1.758], [5.385, 2.66, 10.82], [11.131, 2.002, 7.163], [6.772, 9.151, 9.524], [4.272, 4.403, 9.174], [8.87, 11.445, 6.715], [8.075, 10.086, 0.846], [0.681, 5.418, 3.567], [0.851, 5.573, 10.95], [11.043, 3.628, 2.384], [0.51, 11.116, 9.372], [2.081, 11.187, 4.43], [6.249, 6.203, 3.185]]}}, "run_times": ["melt and quenches on learned NEPs in LAMMPS, and an anneal on PET-MAD-S 1.6, 6 runs (100 atoms): 5,786 to 7,312 s each on 4 vCPUs (AMD EPYC).", "r²SCAN+rVV10 relaxation in VASP, 6 runs (100 atoms): 434 to 1,703 s each on 16 vCPUs (AMD EPYC, Intel Xeon).", "r²SCAN response to a field in VASP, with no result, 2 runs: 58 to 89 s each on 16 vCPUs (AMD EPYC).", "r²SCAN+rVV10 elastic constants in VASP, 6 runs (100 atoms): 868 to 1,267 s each on 16 vCPUs (AMD EPYC).", "HSE06 levels in VASP, 4 runs (100 atoms): 110 to 662 s each on 16 vCPUs (AMD EPYC).", "r²SCAN optical spectrum in VASP, 4 runs (100 atoms): 421 to 602 s each on 16 vCPUs (AMD EPYC, Intel Xeon).", "r²SCAN response to a field in VASP, 2 runs (100 atoms): 1,291 to 2,496 s each on 16 vCPUs (AMD EPYC).", "r²SCAN+rVV10 force constants in VASP, 2 runs (100 atoms): 551 to 700 s each on 16 vCPUs (AMD EPYC)."]}